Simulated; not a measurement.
{"formula": "K3LiSiO4", "space_group": "P2_1/c", "property": "orbital make-up of the electronic states", "method": {"name": "r²SCAN, with Löwdin's projections of the states", "program": "our DFT code", "known_error": "In our tests on 61 crystals, our DFT code and VASP agreed within 0.05 eV on a centre and 1 point on a share nine times in ten, but another choice of orbitals often changes a share by 10 to 60% of itself, and typically moves a centre by 0.1 eV, or by 0.3 for an early metal's d and 0.7 for a metal's p."}, "notes": ["Our DFT code projects the states on free atoms' orbitals, made orthogonal by Löwdin's method, and our own script averages over energy, so counts and shares are approximate.", "A shell's centre is the mean energy of the middle 80% of its filled states, over all its element's atoms, and its marks are the means around their 10% and 90% points. Its count includes its share of the bonds, so a formally empty shell has one too.", "What a shell has below the lowest energy that is counted, as in the 2s bands of N, O and F, is left out, so its count can be short.", "Energies are from the valence-band top, and states are counted down to −12 eV, or −17 for K 3p. A shell may have gaps between its marks, so its centre is a mean and needn't be a level. Weight in a distant band can pull a mark far out, and the centre too.", "The shares of the highest filled and the lowest empty state are means over any states that are degenerate with them. Those within 0.3 eV can differ, since a flatter band nearby can outweigh that state.", "The remaining notes are on the crystal's structure and ground state.", "The gap in r²SCAN is typically 20 to 30% too narrow, by our tests."], "caution": "Some of these results are doubtful; see the notes after them.", "structure": {"cell": {"a": 11.273, "b": 9.67, "c": 11.771, "beta": 121.46}, "sites": [["K", "4e", 0.1433, 0.0807, 0.1088], ["K", "4e", 0.1617, 0.0905, 0.591], ["K", "4e", 0.1879, 0.7417, 0.5298], ["K", "4e", 0.3106, 0.7319, 0.8407], ["K", "4e", 0.3471, 0.0873, 0.458], ["K", "4e", 0.3544, 0.0825, 0.9399], ["Li", "4e", 0.0139, 0.1346, 0.2834], ["Li", "4e", 0.4829, 0.1217, 0.7638], ["Si", "4e", 0.0242, 0.1123, 0.7833], ["Si", "4e", 0.4806, 0.1253, 0.2662], ["O", "4e", 0.0439, 0.7038, 0.6465], ["O", "4e", 0.0954, 0.5451, 0.8614], ["O", "4e", 0.1103, 0.5228, 0.3738], ["O", "4e", 0.1232, 0.2219, 0.7632], ["O", "4e", 0.3783, 0.2282, 0.1416], ["O", "4e", 0.3966, 0.5578, 0.2542], ["O", "4e", 0.3993, 0.5105, 0.7768], ["O", "4e", 0.4563, 0.7249, 0.101]], "relaxed_in": "r²SCAN", "starting_structure": "a measured one from the Crystallography Open Database"}, "values": {"filled_shells": {"K 3p": {"electrons_per_atom": 5.9, "centre_eV": -12.27, "lower_mark_eV": -12.7, "upper_mark_eV": -11.9}, "Si 3p": {"electrons_per_atom": 0.9, "centre_eV": -3.08, "lower_mark_eV": -3.3, "upper_mark_eV": -2.4}, "O 2p": {"electrons_per_atom": 5.3, "centre_eV": -1.56, "lower_mark_eV": -3.7, "upper_mark_eV": -0.2}}, "shares_within_0.3_eV_of_the_valence_band_top_percent": {"O 2p": 97, "the rest": 3}, "shares_within_0.3_eV_of_the_conduction_band_bottom_percent": {"O 2p": 2, "the rest": 98}, "shares_of_the_highest_filled_state_percent": {"O 2p": 98, "the rest": 2}, "shares_of_the_lowest_empty_state_percent": {"the rest": 100}}, "ground_state": {"method": "r²SCAN", "program": "our DFT code", "energy_above_hull_meV_per_atom": 0, "magnetic_order": "none"}, "notes_on_the_results": {"notes": ["The highest energy at which K 3p holds most of the states is −11.80 eV, and the next band begins 6.75 eV above that.", "The rest of the states lies in shells that aren't named, such as most elements' outer s, or in no orbital, as between the atoms. At the conduction-band bottom it is so large that the named shells are a poor description. Most metals' empty p shells aren't projected on, so their neighbours' counts and shares take in part of that weight."]}, "run_times": {"this_property": ["Our DFT code, r²SCAN single point with density of states (72 atoms, 3×3×3 k-mesh, 6×6×6 k-mesh for the density of states): 9.1 min on 16 vCPUs (AMD EPYC)."]}}